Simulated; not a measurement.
{"formula": "BaSrSi", "space_group": "Pnma", "property": "vacancy", "of": {"defect": "Si vacancy", "charge": 0}, "method": {"name": "r²SCAN supercell, relaxed in a fixed cell", "program": "dft", "known_error": "In 25 pure metals the vacancy's energy was 0.3 eV from the measured one on average and up to 1.1 eV off, and five vacancies other than O's in compounds with a gap were 0.2 to 1.1 eV too low; no alloy or metallic compound was checked, and of magnetic compounds only two oxides, whose O vacancies were 0.3 and 0.9 eV too high."}, "notes": ["Only the neutral defect was calculated, though in a crystal with a gap a charged one may cost less."], "caution": "The crystal's structure or ground state is in some doubt; see the notes after the results.", "structure": {"cell": {"a": 8.598, "b": 5.25, "c": 9.614}, "sites": [["Ba", "4c", 0.0259, 0.25, 0.1754], ["Sr", "4c", 0.1447, 0.25, 0.579], ["Si", "4c", 0.2671, 0.25, 0.8971]], "relaxed_in": "r²SCAN", "starting_structure": "a calculated one from the Alexandria database"}, "values": {"formation_energy_with_its_atom_put_in_its_element_eV": null, "element_as": null, "change_of_net_moment_muB": null}, "ground_state": {"method": "r²SCAN", "program": "dft", "energy_above_hull_meV_per_atom": 0, "magnetic_order": "none"}, "notes_on_the_results": {"notes": ["Its energy isn't settled. The electrons or holes that it frees crowd the bands of so small a supercell, which can make its energy far too high. In a supercell of 72 atoms that repeats every 12.9 Å, the calculation gave 1.84 eV for the vacancy, against Si (space group Fd-3m). That is after 0.63 eV was taken off, by an estimate, for electrons or holes that crowd the bands. A lone vacancy's energy in this crystal may be very different, so nothing here counts as a value. A learned potential (PET-OMat) gave DFT its first guess.", "The remaining notes are on the crystal's structure and ground state.", "Learned potentials relaxed some other structures of this formula and put them higher, and DFT didn't calculate them, so one may still be lower.", "In r²SCAN, a gap as narrow as this crystal's is often half the real one, or less."]}, "run_times": {"this_property": ["The learned potential PET-OMat, relaxations of a supercell with a vacancy (71 atoms, 1 defect position): 24 s on 16 vCPUs (Intel Xeon).", "r²SCAN relaxation in a fixed cell, 3 runs (4 k-points): from 48 s (72 atoms, 4 steps) to 2.5 min (71 atoms, spin-polarised, 4 steps) on 16 vCPUs (Intel Xeon), summing to 4.3 min.", "r²SCAN single point, 4 runs (71 atoms): from 23 s (4 k-points) to 2.4 min (4 k-points, spin-polarised) on 16 vCPUs (Intel Xeon), summing to 6.3 min.", "r²SCAN single point, 2 runs (12 atoms): 14 s (24 k-points) and 15 s (96 k-points) on 4 vCPUs (Intel Xeon).", "Together these used 3.0 vCPU-hours.", "Its runs, timed or not, include those on the perfect crystal, but not any shared ones behind its element's energy."]}}